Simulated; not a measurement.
{"formula": "Ag3InGa9", "space_group": "C2/m", "property": "Bader charges", "method": {"name": "r²SCAN, with Bader's analysis of the density", "program": "our DFT code", "known_error": "In our tests on over 100 crystals, our DFT code's and VASP's mean charges of an element differed by 0.01 e in the median, and by about 0.3 e at most, in perchlorates, where our DFT code's match a calculation with all the electrons."}, "notes": ["Sites are numbered by element in the order of the structure's list, and are given only where an element's atoms differ by 0.05 e or more.", "A Bader charge is not an oxidation state: in a salt it's usually smaller, and in an alloy it also counts how the atoms share the space.", "Our own script averages the atoms' charges, and gives any maximum of the density on a bond between two like atoms of a non-metal or metalloid to those atoms.", "Electrons between the atoms, as in an electride, count as an atom's unless the density has a maximum there."], "caution": "The crystal's structure or ground state is in some doubt; see the notes after the results.", "values": {"mean_charges_e": {"Ag": -0.24, "In": 0.32, "Ga": 0.04}, "charges_of_unlike_sites_e": {"Ga1": 0.06, "Ga2": 0.01, "Ga3": 0.07}, "mean_basin_volumes_Å3": {"Ag": 18.8, "In": 26.4, "Ga": 18.6}}, "structure": {"cell": {"a": 5.337, "b": 15.674, "c": 6.588, "beta": 114.63}, "sites": [["Ag", "2a", 0, 0, 0], ["Ag", "4f", 0.25, 0.25, 0.5], ["In", "2d", 0, 0.5, 0.5], ["Ga", "2b", 0, 0.5, 0], ["Ga", "8j", 0.1218, 0.1161, 0.7239], ["Ga", "8j", 0.1867, 0.3224, 0.8582]], "relaxed_in": "r²SCAN", "starting_structure": "a calculated one from the Alexandria database"}, "ground_state": {"method": "r²SCAN", "program": "our DFT code", "energy_above_hull_meV_per_atom": 166, "magnetic_order": "none"}, "notes_on_the_results": {"notes": ["The remaining notes are on the crystal's structure and ground state.", "Started from a learned potential's guess instead, DFT relaxes the crystal into another form, with space group C2/m and 18.79 Å³ per atom, which is 11 meV per atom lower, and which the energy above the hull doesn't count."]}, "run_times": {"this_property": ["Our DFT code, r²SCAN single point with Bader charges (13 atoms, 375 k-points): 25 s on 16 vCPUs (Intel Xeon)."]}}